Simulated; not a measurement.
{"formula": "TlNi2S2", "space_group": "I4/mmm", "property": "magnetic moments under pressure", "method": {"name": "r²SCAN, from cells of slightly less and more volume with the shape and atoms relaxed, at 0 K", "program": "dft", "known_error": "In our tests of r²SCAN on three strongly magnetic metals, the net moment's fall with pressure was within 12% of the measured one in two of them, but three times too small in YFe₂, and in 29 crystals whose d ln m/d ln V was 1 or more, another meta-GGA found no magnetic order in half, and typically differed by a factor of two in the rest."}, "notes": ["The values leave out spin–orbit coupling.", "The remaining notes are on the crystal's structure and ground state.", "r²SCAN can give a metal moments that are too large, or that the real one lacks, and can choose the wrong order."], "caution": "The crystal's structure or ground state is in some doubt; see the notes after the results.", "values": {"log_moment_slope_with_log_volume": 1.93, "hydrostatic_bulk_modulus_GPa": 50.6}, "structure": {"cell": {"a": 3.671, "c": 13.64}, "sites": [["Tl", "2a", 0, 0, 0], ["Ni", "4d", 0, 0.5, 0.25], ["S", "4e", 0, 0, 0.3484]], "relaxed_in": "r²SCAN", "starting_structure": "a measured one from the Crystallography Open Database"}, "ground_state": {"method": "r²SCAN", "program": "dft", "energy_above_hull_meV_per_atom": 55, "magnetic_order": "antiferromagnetic", "kind_of_order_is_decided_in_this_method": false}, "notes_on_the_results": {"notes": ["With 2% less and more volume (steps of 0.02 in ln V), and the shape and atoms relaxed, in the same magnetic order, the pressure changes by +1.07 and −0.95 GPa, which is a bulk modulus of 50.6 GPa. Each 1% of volume changes a by 0.30% and c by 0.40%.", "The integral of the spin density's size, which is 0.54 μB per atom, changes by −3.26% when squeezed and by +4.44% when stretched, so d ln m/d ln V is 1.93.", "The remaining notes are on the crystal's structure and ground state.", "Its cell's c ends 7% longer than in the measured structure from which it began, which is beyond the usual error.", "The magnetic order is undecided, since the lowest states are too close to rank with confidence."]}, "run_times": {"this_property": ["r²SCAN relaxation in a fixed cell, 7 runs (10 atoms, 484 k-points, spin-polarised): from 14 s (2 steps) to 23 s (3 steps) on 16 vCPUs (AMD EPYC), summing to 2.2 min."]}}